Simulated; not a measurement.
{"formula": "KBaAg2Te4", "space_group": "I4mm", "property": "relaxed structure and formation energy", "method": {"name": "r²SCAN+rVV10", "program": "dft", "known_error": "On compounds with a large volume per atom in our tests, it missed measured formation enthalpies by 0.06 eV per atom and volumes by 1.7% on average. Its competing phases and elements may have used any of our builds. Put on one zero, their energies agreed within 0.13 meV per atom in nine of ten, but about one magnetic run in fifty ended in another state."}, "notes": ["A learned potential took the relaxation's first steps, and DFT finished it. No distortion of lower symmetry was looked for, except any that an order of spins or orbitals brings, so the crystal may be unstable against one.", "The values with spin–orbit coupling rest on a further run, with no atom moved. All the others leave it out.", "The hull is built from a list of measured and predicted phases of these elements, in the same method. Most of those were relaxed by a learned potential and then loosely by DFT, which in a few left the potential's cell as it was.", "In our tests the cohesive energies of 22 transition metals missed by 0.4 eV per atom on average, and a compound carries its elements' errors in proportion.", "The states at the Fermi level are averaged over about 0.1 eV.", "A label such as Te1 counts that element's sites, in the structure's order.", "The formation energy is relative to bcc K, fcc Ag, bcc Ba and trigonal Te.", "The relaxed crystal is itself among the listed phases, one from the Materials Project."], "structure": {"cell": {"a": 4.527, "c": 23.955}, "sites": [["K", "2a", 0, 0, 0], ["Ag", "4b", 0, 0.5, 0.1302], ["Ba", "2a", 0, 0, 0.7629], ["Te", "2a", 0, 0, 0.2089], ["Te", "2a", 0, 0, 0.5594], ["Te", "4b", 0, 0.5, 0.3794]], "relaxed_in": "r²SCAN+rVV10", "before_relaxation": {"source": "a calculated one from the Materials Project", "space_group": "I4mm", "cell": {"a": 4.591, "c": 24.754}, "sites": [["K", "2a", 0, 0, 0], ["Ag", "4b", 0, 0.5, 0.1315], ["Ba", "2a", 0, 0, 0.7665], ["Te", "2a", 0, 0, 0.2099], ["Te", "2a", 0, 0, 0.5625], ["Te", "4b", 0, 0.5, 0.3805]]}}, "values": {"formation_energy_eV_per_atom": -0.866, "energy_above_hull_meV_per_atom": 0, "cohesive_energy_eV_per_atom": 3.3, "band_gap_eV": 0.0, "states_at_fermi_level_per_eV_per_atom": 0.24, "unenhanced_sommerfeld_coefficient_mJ_per_K2_per_mol_of_atoms": 0.56, "density_g_per_cm3": 6.11, "volume_Å3_per_atom": 30.68, "magnetic_order": "none", "formation_energy_with_spin_orbit_eV_per_atom": -0.862, "band_gap_with_spin_orbit_eV": 0.0, "states_at_fermi_level_with_spin_orbit_per_eV_per_atom": 0.18, "dimensions_of_bonding": 3, "is_polar": true, "nearest_neighbours_Å": {"Ag–Te": 2.83, "Te–Te": 3.2, "Ba–Te": 3.45, "K–Te": 3.5}, "neighbours": {"K": "8 Te (4 at 3.50 and 4 at 3.67 Å)", "Ag": "4 Te (2 at 2.83 and 2 at 2.95 Å) and 4 Ag at 3.20 Å [AgTe₄ tetrahedron, angles 100 to 113°]", "Ba": "8 Te (4 at 3.45 and 4 at 3.59 Å)", "Te1": "4 Ag at 2.95 Å and 4 Ba at 3.45 Å", "Te2": "4 Ag at 2.83 Å and 4 K at 3.50 Å", "Te3": "4 Te at 3.20 Å, 2 Ba at 3.59 Å and 2 K at 3.67 Å"}, "shortest_distances_of_other_pairs_Å": {"K–Ag": 3.85, "Ag–Ba": 3.9}, "lowest_mixture_of_other_formulas": [{"formula": "Ba3Ag2Te6", "space_group": "Imm2", "share_of_atoms": 0.458, "formation_energy_eV_per_atom": -1.217, "structure_is_from": "our own calculations"}, {"formula": "K4Ag18Te11", "space_group": "Fm-3m", "share_of_atoms": 0.306, "formation_energy_eV_per_atom": -0.348, "structure_is_from": "the Materials Project"}, {"formula": "K2Te3", "space_group": "Pnma", "share_of_atoms": 0.179, "formation_energy_eV_per_atom": -0.858, "structure_is_from": "the Materials Project"}, {"formula": "K2Te5", "space_group": "C2/m", "share_of_atoms": 0.057, "formation_energy_eV_per_atom": -0.619, "structure_is_by_analogy": true}], "energy_above_that_mixture_meV_per_atom": -13}, "notes_on_the_results": {"notes": ["Through its 4 Te, Ag shares edges with 4 Ag and 2 Ba, and corners with 4 Ag (Ag–Te–Ag 100 to 106°) and 4 Ba. Through its 8 Te, Ba shares faces with 4 Ba, edges with 4 Ag, and corners with 8 Ag and 4 Ba. That count leaves out K.", "Another structure of this formula, one from our own calculations in space group P4mm, lies 1 meV per atom below the crystal, which counts as a tie, and has nearly the same volume.", "No lower state came from starting with parallel spins."]}, "run_times": {"relaxation_and_ground_state": ["r²SCAN+rVV10 single point, 5 runs (8 atoms): from 9 s (128 k-points, light settings) to 37 s (512 k-points) on 4 vCPUs (Intel Xeon 6975P-C), summing to 1.7 min.", "r²SCAN+rVV10 relaxation (8 atoms, 144 k-points, 7 steps): 23 s on 4 vCPUs (Intel Xeon 6975P-C).", "r²SCAN+rVV10 single point with band energies (8 atoms, 243 k-points, bands at 87 k-points): 64 s on 4 vCPUs (Intel Xeon Platinum 8375C).", "r²SCAN+rVV10 single point with density of states (8 atoms, 147 k-points, 1,176-point k-mesh for the density of states): 12 s on 16 vCPUs (AMD EPYC).", "r²SCAN+rVV10+SOC single point with density of states (8 atoms, 147 k-points, 1,176-point k-mesh for the density of states): 33 s on 16 vCPUs (AMD EPYC).", "Together these used 25 vCPU-minutes."]}}